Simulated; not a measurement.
{"formula": "Dy2Co(SO4)2(TeO3)2", "space_group": "P-1", "property": "surface energy and band edges", "of": {"face": "(0 1 1)", "termination": "O, with half a plane of S2O2 at 1.29 Å, O at 1.71 Å, O at 2.32 Å and Dy at 3.10 Å beneath it as cut"}, "method": {"name": "r²SCAN+U (U = 2.3 eV on Co) on a slab", "program": "our DFT code"}, "notes": ["The cut isn't flat, but goes round some atoms.", "The cut breaks 4.6 Co–O (2.09 Å) and 4.6 Dy–O (2.41 Å) bonds per nm², for the two new faces together.", "In the slab, the orbitals that have a U started from the crystal's own filling. The free atoms were slightly shaken. The outer ions' other fillings weren't searched, and one may lie lower.", "The slab is bare and stoichiometric. A learned potential (PET-OMat) chose its cut and starting positions, from which r²SCAN+U relaxed it.", "The values leave out spin–orbit coupling.", "The remaining notes are on the crystal's structure and ground state.", "Dy is calculated as trivalent, with its 4f electrons held in the core, so their moment and levels are left out. Its PAW file is pslibrary's, regenerated with an added f projector that was set by agreement with VASP.", "VASP's runs for spin–orbit coupling didn't start from the ground state's filling of the orbitals, and with a U they may have ended in others.", "In our tests on oxides, the gap in r²SCAN with a U missed measured ones by 0.5 eV on average, and was about as often too wide as too narrow.", "The ground state's values with spin–orbit coupling are our DFT code's without it, plus the changes that VASP finds in r²SCAN+U, since our DFT code can't add it with our PAW files that hold 4f electrons in the core.", "r²SCAN+U can choose the wrong magnetic order, or give one to a crystal that really has none."], "caution": "Some of these results are doubtful; see the notes after them.", "values": {"surface_energy_J_per_m2": null, "ionisation_energy_eV": null, "electron_affinity_eV": null}, "structure": {"cell": {"a": 5.258, "b": 7.797, "c": 8.08, "alpha": 64.59, "beta": 72.83, "gamma": 85.89}, "sites": [["Dy", "2i", 0.0795, 0.2512, 0.5183], ["Co", "1a", 0, 0, 0], ["Te", "2i", 0.4845, 0.7262, 0.1619], ["S", "2i", 0.2338, 0.7546, 0.7485], ["O", "2i", 0.0941, 0.5936, 0.7549], ["O", "2i", 0.1305, 0.7746, 0.929], ["O", "2i", 0.1787, 0.9251, 0.5858], ["O", "2i", 0.2494, 0.5603, 0.3967], ["O", "2i", 0.2521, 0.9221, 0.1699], ["O", "2i", 0.2759, 0.1945, 0.7484], ["O", "2i", 0.4777, 0.2703, 0.2874]], "relaxed_in": "r²SCAN+U (U = 2.3 eV on Co)", "starting_structure": "a calculated one from the Materials Project", "slab": {"atoms": 42, "thickness_A": 13.1, "surface_cell": {"a": 5.26, "b": 8.49, "gamma": 102.4}}}, "ground_state": {"method": "r²SCAN+U", "program": "our DFT code", "energy_above_hull_meV_per_atom": 0, "magnetic_order_without_4f_moments": "ferromagnetic", "kind_of_order_is_decided_in_this_method": false}, "notes_on_the_results": {"notes": ["The slab, or the cell that it's set against, may not have kept the crystal's state of spins and orbitals. So its figures are unreliable, and none is given as a value.", "The remaining notes are on the crystal's structure and ground state.", "The magnetic order is undecided, since the lowest states are too close to rank with confidence."], "on_the_method": {"known_error": "None applies, since it gives no value."}}, "run_times": {"this_property": ["The learned potential PET-OMat, first guess at the structure, which DFT may not use (21 atoms): 10 s on 4 vCPUs (AMD EPYC).", "The learned potential PET-OMat, screening and relaxations of candidate slabs, 3 runs (at most 96 atoms): from 2.5 min (1 face) to 11 min (14 faces) on 16 vCPUs (AMD EPYC), summing to 18 min.", "Our DFT code, r²SCAN+U relaxation in a fixed cell, 11 runs (spin-polarised): from 60 s (21 atoms, 48 k-points, 7 steps) to 11 min (126 atoms, 6 k-points, cell with vacuum, 8 steps) on 16 vCPUs (Intel Xeon), summing to 40 min.", "Our DFT code, r²SCAN+U single point, 14 runs (spin-polarised): from 10 s (21 atoms, 48 k-points) to 4.0 min (126 atoms, 6 k-points, cell with vacuum) on 16 vCPUs, summing to 16 min.", "Our DFT code, r²SCAN+U single point with band energies, 5 runs (spin-polarised): from 10 s (21 atoms, 24 k-points, bands at 1 k-point) to 11 min (126 atoms, 6 k-points, bands at 17 k-points, cell with vacuum) on 16 vCPUs (Intel Xeon), summing to 19 min.", "Our DFT code, HSE06 single point with band energies (21 atoms, 24 k-points, bands at 5 k-points, spin-polarised): 11 min on 16 vCPUs (Intel Xeon).", "Our DFT code, HSE06 single point, 2 runs (42 atoms, 6 k-points, spin-polarised, cell with vacuum): 64 to 67 min each on 16 vCPUs (Intel Xeon).", "Our DFT code, HSE06 single point, unfinished (84 atoms, 4 k-points, spin-polarised, cell with vacuum): 5.0 h on 32 vCPUs (Intel Xeon).", "Together these used 223 vCPU-hours.", "These runs were for 4 cuts of its faces together."]}}